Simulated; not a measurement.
{"formula": "U2N2S", "space_group": "P-3m1", "property": "optical response and colour of a metal", "method": {"name": "r²SCAN", "program": "dft", "known_error": "In our tests on 21 metals, its reflectance near 633 nm missed the measured one by 4 percentage points in the median, but by 19 to 28 in copper, TiN and AuAl₂, and in an earlier test by 38 in VN."}, "notes": ["The spectrum is that of independent particles, without local fields or spin–orbit coupling. The free electrons' damping isn't calculated, but taken as 0.1 eV. The transitions between bands are smeared by 0.1 eV, and their lifetimes, which would smooth peaks and dips, are left out.", "A reflectance is a flat surface's at normal incidence, and the colour is that of its mirror reflection in daylight. They and ε are means over polarisations. The film is free-standing and has that mean ε, and the sunlight is AM1.5G. The sphere is far smaller than the wavelength, and a value for a range is a mean over photon energy. The dip is the lowest clear local minimum from 390 to 750 nm, and its place is only rough.", "These are the figures of the magnetic order that is given, and can change much with that order. The plasma energy and colour can be far off if the moments are false. Correlation, which makes the electrons of a narrow f band heavier, is left out, so the real plasma energies are probably lower. r²SCAN misplaces the f levels of uranium, so the transitions from or to them are unreliable.", "The lowest plasmon is taken as the first energy at which ε₁ rises through zero with an ε₂ under 2, or under 5 if that zero is sharp. The strongest peak of energy loss can lie far higher. Over 8 eV ε₁ often grazes zero, so the plasmon can be many eV wide, and another zero could have counted. Its energy hasn't been tested against measurement.", "The remaining notes are on the crystal's structure and ground state.", "A partly filled 5f shell has several states in r²SCAN, and a calculation can end in one that is up to 0.1 eV per atom above the lowest, with another gap and another ranking of the magnetic orders. In our tests, r²SCAN's volumes for metals with moments on uranium ran from 4% too small to 7% too large. In our tests against measurement, r²SCAN bound U₂N₃ too strongly, by 0.12 to 0.15 eV per atom, though it had UN's formation energy right.", "DFT can miss strong correlation in the 5f bands of uranium, so the real states at the Fermi level may be quite different.", "r²SCAN can give a metal moments that are too large, or that the real one lacks, and can choose the wrong order."], "caution": "The crystal's structure or ground state is in some doubt; see the notes after the results.", "structure": {"cell": {"a": 3.812, "c": 6.742}, "sites": [["U", "2d", "1/3", "2/3", 0.2879], ["N", "2d", "1/3", "2/3", 0.6306], ["S", "1a", 0, 0, 0]], "relaxed_in": "r²SCAN", "starting_structure": "a calculated one from the Materials Project"}, "values": {"unscreened_plasma_energy_of_free_electrons_eV": 1.02, "least_unscreened_plasma_energy_over_polarisations_eV": 0.25, "polarisation_of_plasmon_and_onset": "across c", "lowest_plasmon_eV": 13.85, "interband_onset_eV": null, "reflectance_percent": {"450 nm": 24, "550 nm": 23, "633 nm": 31, "650 nm": 33}, "permittivity_at_633_nm": {"ε1": 3.7, "ε2": 7.6}, "dip_in_reflectance": {"wavelength_nm": 480, "reflectance_percent": 22}, "interband_ε2": {"0.5 eV": 20, "0.75 eV": 15, "1 eV": 13, "1.25 eV": 9.2, "1.5 eV": 6.6, "2 eV": 7.0, "3 eV": 4.7, "5 eV": 7.0}, "colour_CIELAB": {"L*": 56, "a*": 8, "b*": 1, "C*": 8}, "sunlight_absorbed_by_an_opaque_piece_percent": 67, "daylight_through_a_10_nm_film_percent": 60, "width_of_hyperbolic_range_eV": 0.0, "absorption_of_a_small_sphere_in_water_um2_per_um3": {"400 to 700 nm": 11, "700 to 1350 nm": 7.6}, "mean_interband_ε2_from_800_to_2500_nm": 13}, "ground_state": {"method": "r²SCAN", "program": "dft", "energy_above_hull_meV_per_atom": 0, "magnetic_order": "antiferromagnetic"}, "notes_on_the_results": {"notes": ["The free electrons' plasma energy is 1.02 eV (1.2 across c and 0.2 along c). The plasmon is given for light polarised across c, where the crystal conducts best. That polarisation's ε₁ first rises through zero at 0.50 eV, but with an ε₂ of 20 that is too damped to count as a plasmon. The lowest zero that is sharp, or has little loss, is the plasmon at 13.85 eV.", "Up to 8 eV, the mean ε₂ of the transitions between bands has local peaks of 10 at 1.8 eV and 8.5 at 4.5 eV. For light polarised across c, the ε₂ of the transitions between bands is already over 1 at 0.3 eV, the lowest energy that is looked at, so no onset is given. A clear window, in which it stays under 1 just above the plasmon, is looked for only where the plasmon lies under 5 eV.", "Between 0.5 and 5 eV, a small sphere of it in water absorbs with its most prominent peak at 2.04 eV, where its cross-section for each volume is 16 μm² per μm³ and ε is 3.1 + 6.4i for the polarisation that absorbs most. By 5 eV that cross-section has risen further, to 40. The sphere's plasmon needs ε₁ near −3.5 and a small ε₂.", "From 0.3 eV, the lowest energy that is looked at, to 0.49 eV, ε₁ is negative for one polarisation and positive for another. But to count as hyperbolic it has to be larger in size than ε₂ in both, and no such range is 0.05 eV wide. Within that stretch it comes nearest at 0.32 eV, where ε is −25 + 38i across c and 23 + 31i along c.", "The remaining notes are on the crystal's structure and ground state.", "The ground state's moments on uranium are the spins alone, without the orbital moments that spin–orbit coupling brings. The real moments on uranium, and their order, may be quite different, and in many such metals they vanish."]}, "run_times": {"this_property": ["r²SCAN single point with independent-particle optics (10 atoms, 676 k-points, 99 empty bands, spin-polarised): 21 min on 16 vCPUs (AMD EPYC)."]}}